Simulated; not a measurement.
{"formula": "U2NpO6", "space_group": "P-3m1", "property": "Mössbauer parameters", "of": {"nucleus": "237Np"}, "method": {"name": "r²SCAN", "program": "dft", "known_error": "In our tests its isomer shifts missed 6 measured ones by 6 mm/s on average, of a range of 92."}, "notes": ["The parameters are for atoms at rest. They are calculated with harder PAW data than usual. Velocities are for the γ ray of 59.54 keV. They are calculated without the U, on the structure and in the magnetic order that r²SCAN+U gave. The coupling is eQVzz, for the ground level's tabulated quadrupole moment Q of +3886 mb (Stone, IAEA, INDC(NDS)-0833, 2021).", "The isomer shift is against NpAl₂, from the density at the nucleus by a straight line that is fitted to the measured shifts of 6 sites. So few sites, of which only one is in a metal, make the known error itself unsure. The one of Np(VI) was missed by 16 mm/s when it was left out of the fit. We haven't compared this nucleus's calculated couplings with measured ones.", "Spin–orbit coupling is left out, which can move the gradients at and beside U and Np. In our tests it moved some heavy elements' by next to nothing, and Bi's in Bi₂Se₃ by over half.", "The gradients are those of the magnetic state, whose order, uneven filling of the orbitals or slight distortion can give a site a gradient or an asymmetry that the structure's symmetry forbids.", "The remaining notes are on the crystal's structure and ground state.", "The ground state's moments on uranium and neptunium are the spins alone, without the orbital moments that spin–orbit coupling brings. The real moments on uranium and neptunium, and their order, may be quite different, or they may vanish.", "In our tests on UO₂, CeO₂ and CeF₃, the gap in r²SCAN+U was about 1 to 3 eV too narrow (against the measured gaps in Chen and Kaltsoyannis, J. Phys. Chem. C 126, 11426, 2022; Lukens et al., Chemical Science, 2023; and Itoh et al., Journal of Luminescence, 2009).", "r²SCAN+U can choose the wrong magnetic order, or give one to a crystal that really has none."], "caution": "The crystal's structure or ground state is in some doubt; see the notes after the results.", "structure": {"cell": {"a": 3.849, "c": 9.546}, "sites": [["U", "2d", "1/3", "2/3", 0.3319], ["Np", "1a", 0, 0, 0], ["O", "2c", 0, 0, 0.2484], ["O", "2d", "1/3", "2/3", 0.0823], ["O", "2d", "1/3", "2/3", 0.5846]], "relaxed_in": "r²SCAN+U (U = 1 eV on uranium and 1 eV on Np)", "starting_structure": "a calculated one from the Alexandria database"}, "values": {"sites": {"Np": {"isomer_shift_mm_per_s": -1, "quadrupole_coupling_mm_per_s": null}}}, "ground_state": {"method": "r²SCAN+U", "program": "dft", "energy_above_hull_meV_per_atom": 11, "magnetic_order": "ferromagnetic", "kind_of_order_is_decided_in_this_method": false}, "notes_on_the_results": {"notes": ["At Np the calculation gives a quadrupole coupling eQVzz of +10.39 mm/s, from Vzz = +5.31 towards a neighbouring O and η = 0.45, with Vzz in 10²¹ V/m².", "No quadrupole coupling is given as a value, since the f shell may be partly filled, and this calculation can't be relied on for which of its orbitals are filled.", "No hyperfine field is given, since at Np it usually comes mostly from the 5f electrons' orbital moment, which needs spin–orbit coupling.", "The remaining notes are on the crystal's structure and ground state.", "The magnetic order is undecided, since the lowest states are too close to rank with confidence.", "The gap depends on the order: in r²SCAN+U and on the same k-points, another state, with opposed spins and no net moment, has a gap that is 0.18 eV wider.", "An order of the f orbitals strains the crystal by up to 1.0% and shifts atoms by up to 0.03 Å, which is averaged out in the structure that is given.", "The electrons with a U may settle in several states, and this is the lowest that a search found in this cell. An order of f orbitals can distort a crystal far more here than it really does."]}, "run_times": {"this_property": ["r²SCAN single point (9 atoms, 72 k-points, spin-polarised): 1.8 min on 4 vCPUs (Intel Xeon).", "r²SCAN single point (9 atoms, 336 k-points, spin-polarised): 2.1 min on 16 vCPUs (Intel Xeon).", "r²SCAN single point with electric field gradients (9 atoms, 336 k-points, spin-polarised, 800 eV cutoff): 3.1 min on 16 vCPUs (Intel Xeon).", "Together these used 90 vCPU-minutes."]}}